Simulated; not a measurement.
{"formula": "Zr3Pd2Zn7", "space_group": "R-3m", "property": "magnetic ground state among collinear orders", "method": {"name": "r²SCAN", "program": "dft", "known_error": "On metals with no moment on V to Ni or in an f shell in our tests, it told rightly whether a magnet has a net moment or is an antiferromagnet in 4 of 7, gave moments to 7 of 18 that have no magnetic order, and made weak magnets' moments several times too large. Its competing phases and elements may have used any of our builds. Put on one zero, their energies agreed within 0.13 meV per atom in nine of ten, but about one magnetic run in fifty ended in another state."}, "notes": ["The moments are spins alone, and a site's is that within a sphere whose radius is about 0.4 of its atom's shortest bond.", "A label such as Zr1 counts that element's sites, in the structure's order.", "The polarisation is averaged over about 0.1 eV.", "r²SCAN can give a metal moments that are too large, or that the real one lacks, and can choose the wrong order."], "caution": "Some of these results are doubtful; see the notes after them.", "values": {"magnetic_order": "ferromagnetic", "kind_of_order_is_decided_in_this_method": true, "net_moment_μB_per_formula_unit": 2.61, "magnetisation_T": 0.16, "site_moments_μB": {"Zr1": 0.15, "Zr2": 0.65, "Pd": 0.03}, "spin_polarisation_at_fermi_level_percent": 7, "list_of_orders": [{"order": "parallel spins", "energy_meV_per_magnetic_atom": 0}, {"order": "spins opposed in none of the Zr2–Zr2 pairs at 3.17 Å and half at 7.35 Å", "energy_meV_per_magnetic_atom": 15.3}, {"order": "spins opposed in none of the Zr2–Zr2 pairs at 3.17 Å and all at 7.35 Å", "energy_meV_per_magnetic_atom": 23}, {"order": "spins opposed in 1/3 of the Zr2–Zr2 pairs at 3.17 Å and all at 7.35 Å (0.5 μB on Zr)", "energy_meV_per_magnetic_atom": 53}]}, "structure": {"cell": {"a": 5.153, "c": 25.343}, "sites": [["Zr", "3a", 0, 0, 0], ["Zr", "6c", 0, 0, 0.1451], ["Pd", "6c", 0, 0, 0.3344], ["Zn", "3b", 0, 0, 0.5], ["Zn", "18h", 0.1644, 0.8356, 0.2495]], "relaxed_in": "r²SCAN", "starting_structure": "a calculated one from the Alexandria database"}, "ground_state": {"method": "r²SCAN", "program": "dft", "energy_above_hull_meV_per_atom": 45}, "notes_on_the_results": {"notes": ["By their coarse meshes of k-points, the list's energies can be several meV off.", "This is the lowest state found from ten collinear starts. The list's distances and energies, per magnetic atom, are from rougher runs with fewer k-points, on the structure relaxed from parallel spins. With the full k-points, and relaxed only where that promised a gain, the best other state of short period (spins opposed in none of the pairs at 3.17 Å and all at 7.35 Å) lies 24 meV per magnetic atom higher. An order that turns over less often, as with two layers up and two down, or unevenly, as with one spin in four, lies closer to parallel spins, at +14.4 meV per magnetic atom with the full k-points, but isn't counted as the best other state. The list leaves out further states, from +58 up. The atoms that count as magnetic here are 2/3 of the Zr."]}}